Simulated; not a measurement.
{"formula": "Fe4AgAl5", "space_group": "P4/mmm", "property": "altermagnetism and spin splitting", "method": {"name": "r²SCAN", "program": "dft", "known_error": "Its classing of a given order agreed with a second analysis for all 137 antiferromagnets in our tests, so it is as sure as the calculated order and structure."}, "notes": ["These values belong to the calculated collinear order, which may well not be the real one, and another order would have others.", "The remaining notes are on the crystal's structure and ground state.", "r²SCAN puts the magnetic metals Cr, Fe and Co too low in energy beside many of their compounds, so one that has been made can seem unstable, most of all where that element is among its competing phases.", "r²SCAN can give a metal moments that are too large, or that the real one lacks, and can choose the wrong order."], "structure": {"cell": {"a": 2.981, "c": 14.634}, "sites": [["Fe", "2g", 0, 0, 0.2142], ["Fe", "2g", 0, 0, 0.4102], ["Ag", "1a", 0, 0, 0], ["Al", "1d", 0.5, 0.5, 0.5], ["Al", "2h", 0.5, 0.5, 0.1246], ["Al", "2h", 0.5, 0.5, 0.3095]], "relaxed_in": "r²SCAN", "starting_structure": "a calculated one from the Alexandria database"}, "values": {"is_altermagnet": false, "largest_spin_moment_within_a_sphere_μB": 2.12}, "ground_state": {"method": "r²SCAN", "program": "dft", "energy_above_hull_meV_per_atom": 58, "magnetic_order": "antiferromagnetic"}, "notes_on_the_results": {"notes": ["In the calculated order, spins are parallel out to 2.87 Å, and opposed in all of the Fe1–Fe1 pairs at 2.98 Å and in all of the Fe2–Fe2 pairs at 2.98 Å. An element's sites are numbered as they come in the structure. The real crystal's pattern can be another.", "It isn't an altermagnet, since a translation takes one spin's atoms to the other's, which makes the two spins' bands the same at every k-point. None of the orders that were searched is one."]}}